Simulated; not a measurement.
{"formula": "CeZn", "space_group": "Pm-3m", "property": "magnetic ground state among collinear orders", "method": {"name": "r²SCAN", "program": "dft", "known_error": "On compounds of Ce, Yb and the actinides in our tests, it told rightly whether a magnet has a net moment or is an antiferromagnet in 29 of 41, and gave moments to 30 of 43 that have no magnetic order."}, "notes": ["The moments are spins alone, and a site's is that within a sphere whose radius is about 0.4 of its atom's shortest bond.", "A real form can lie above another if it is made at high pressure or temperature. DFT can also misrank two forms, as r²SCAN puts rutile above anatase, and hcp Co above bcc.", "r²SCAN leaves the 4f electron of trivalent Ce at the Fermi level, which can make an insulator a metal. A partly filled 4f shell has several states in r²SCAN, and a calculation can end in one that is up to 0.1 eV per atom above the lowest.", "r²SCAN can give a metal moments that are too large, or that the real one lacks, and can choose the wrong order.", "The moment on Ce is the spin alone, without the orbital moment, which opposes the spin and is usually larger."], "caution": "Some of these results are doubtful; see the notes after them.", "structure": {"cell": {"a": 3.679}, "sites": [["Ce", "1a", 0, 0, 0], ["Zn", "1b", 0.5, 0.5, 0.5]], "relaxed_in": "r²SCAN", "starting_structure": "a measured one from the Crystallography Open Database"}, "values": {"magnetic_order": "antiferromagnetic", "kind_of_order_is_decided_in_this_method": true, "net_moment_μB_per_formula_unit": 0.0, "site_moments_μB": {"Ce": [1.08, -1.08]}, "list_of_orders_from_another_structure_or_filling": [{"order": "the ground state's order (spins opposed in 1/3 of the Ce–Ce pairs at 3.64 Å)", "energy_meV_per_magnetic_atom": -100}, {"order": "spins opposed in 2/3 of the Ce–Ce pairs at 3.64 Å", "energy_meV_per_magnetic_atom": -68}, {"order": "spins opposed in all of the Ce–Ce pairs at 3.64 Å (0.8 μB on Ce)", "energy_meV_per_magnetic_atom": -37}, {"order": "parallel spins (0.7 μB on Ce)", "energy_meV_per_magnetic_atom": 0}]}, "measured": ["The measured magnetic order is antiferromagnetic, at low temperature (quoted by Dorsch et al., Inorganic Chemistry, 2026).", "The measured ordered moment of its Ce atoms is 1.91 μB, at 8 K, by neutron diffraction, on a single crystal (Fujii et al., Journal of Magnetism and Magnetic Materials, 1987). In Ce the orbital moment opposes the spin and is often the larger, so the measured moment can't be compared with a calculated spin, and any nearness of the two is chance.", "A real order can be non-collinear, or repeat over a longer distance than any of the few arrangements that are calculated.", "An ordered moment that is measured by neutrons includes the orbital part, and in an antiferromagnet is lowered by zero-point fluctuations of the spins, while a calculated one is the spin within a sphere."], "ground_state": {"method": "r²SCAN", "program": "dft", "energy_above_hull_meV_per_atom": 25}, "notes_on_the_results": {"notes": ["By their coarse meshes of k-points, the list's energies can be several meV off.", "The crystal lies 25 meV per atom above another structure of this formula, one built by analogy in space group Pmma.", "Spins are opposed in 1/3 of the Ce–Ce pairs at 3.68 Å and in 2/3 at 5.20 Å. The spins form alternating (100) layers, 3.7 Å apart.", "This is the lowest state found from five collinear starts. The list's distances and energies, per Ce, are from rougher runs with fewer k-points, on the structure to which parallel spins first relaxed. With the two compared states relaxed and with the full k-points, this state lies 17.8 meV per Ce below parallel spins. The list leaves out the state without moments, which lies at +28.", "Parallel spins gain 97 meV per Ce by a distortion that changes the crystal's symmetry, to which an opposed order led, and the comparison allows for that. Much of that gain may come from another filling of the f orbitals, and not from the atoms' moves.", "In its magnetic order, a distortion strains the crystal by up to 2.8%, which is averaged out in the structure that is given.", "The list is from before parallel spins gained 97 meV per Ce, so its differences hold much of that gain, and aren't couplings of the spins."]}}